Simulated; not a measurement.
{"material": "amorphous Sc₂O₃ on SiGe", "family": "amorphous insulators on silicon, germanium and other cubic channels", "design": {"channel": "SiGe", "host": "Sc", "guest": null, "share": 0.5, "nitrogen": 0}, "what": "one periodic stack of amorphous Sc₂O₃ and SiGe(001), with two interfaces", "formula": "Sc50Ge44O91Si44", "method": "A stack is periodic, with two abrupt interfaces on SiGe(001), and has no native oxide, interlayer, hydrogen or fixed charge. The insulator has just enough extra anions to take the electrons of the faces' cut bonds. The channel is an unstrained, ordered cell of eight atoms, and not a random alloy. The insulator was melted and quenched between the faces by the learned potential PET-MAD, with every mass set to 25 u, under restraints that keep the channel whole, its back bonds free of anions, the anions apart and the film unpolarised. Then r²SCAN relaxed it for up to about eight steps at one k-point, with the channel's inner planes held, and lined up the two sides by the potentials at their atoms. The insulator's edges are medians over 6 cells of the glass alone, which PET-MAD quenched and r²SCAN relaxed. They are from PBE0 with 1/ε∞ of exact exchange, in one snapshot of PET-MAD's zero-point and 300 K vibrations. The channel's edges are HSE06's at r²SCAN's lattice, with the valence edge raised as spin–orbit coupling raises r²SCAN's. The code is our DFT code, but for the channel's lattice and spin–orbit shift and the glass's ε∞, which are VASP's.", "check_against_measurements": {"summary": "This method failed its check, against internal photoemission from one group on 12 channels and photoemission from seven groups on silicon. Between channels, a change in the insulator's conduction edge over the channel's valence edge was 0.68 eV off (root mean square), where 0.5 was allowed and predicting no change gives 0.70. A change of insulator was 0.69 eV off for electrons, against 0.64, and 0.87 for holes, against 0.92. Without silica, both were about twice as far off as predicting no change. Against internal photoemission, the conduction edges of insulators other than silica lay 0.5 eV too low on silicon, on average, and 0.5 eV too high on germanium. Barriers for holes were 0.7 eV too high on average, and Al₂O₃'s and HfO₂'s on silicon 0.9 to 2.3 eV too high. Nine of the alloy channels weren't compared, SiGe among them. The channel's gap, which the barrier for electrons subtracts, is unchecked, as are the density, the permittivity and the bonds.", "properties": {}}, "caveats": ["The potential feels no long-range field, and it sets where the ions near the interface end up, and so the interface's dipole. Melting eight pairs again in r²SCAN moved their mean barriers by up to 0.7 eV, and the standard errors leave that out.", "A stack has a gap if r²SCAN gives it over 0.3 eV at its one k-point. The others are averaged in, and the mean is unsound if they are the majority.", "By our own rule, a cell is partly crystallised if its cations' strongest Bragg peak is over half a perfect crystal's. Glassy ones have 0.15 to 0.4 of it, and some lie between.", "The hybrid's gaps of these glasses can miss those of real films by about 2 eV either way. Silica's is 9.9 eV against a measured 8.9 (Afanas'ev and Stesmans, 2000)."], "this_stack": {"electron_barrier_ev": 1.52, "hole_barrier_ev": 3.376, "r2scan_gap_at_one_k_point_ev": 0.732}, "mean_of_all_stacks": {"electron_barrier_ev": 1.944, "hole_barrier_ev": 2.953, "percent_with_a_gap": 90.0}, "partly_crystallised": false, "strongest_bragg_peak_of_the_cations": 0.249, "mean_atom_of_the_channel_faces": {"bonds_to_insulator_anions": 2.062, "bonds_to_insulator_cations": 0.062, "bonds_along_the_face": 0.0, "share_with_under_four_bonds": 0.062}, "largest_force_left_ev_angstrom": 0.08, "quench_ps": 13.8, "structure_from_learned_potential": {"lattice_angstrom": [[11.106, 0.0, 0.0], [0.0, 11.106, 0.0], [0.0, 0.0, 31.486]], "sites_fractional": [["Si", 0.0049, 0.955, 0.4469], ["Ge", 0.2698, 0.2458, 0.4301], ["Si", 0.0552, 0.5212, 0.4508], ["Ge", 0.2479, 0.7422, 0.4311], ["Si", 0.5555, 0.9934, 0.4703], ["Ge", 0.7457, 0.2176, 0.4432], ["Si", 0.4608, 0.4733, 0.4396], ["Ge", 0.7759, 0.7792, 0.4305], ["Si", 0.1229, 0.3774, 0.3979], ["Ge", 0.4041, 0.1037, 0.3946], ["Si", 0.1202, 0.872, 0.3917], ["Ge", 0.3816, 0.6157, 0.3912], ["Si", 0.6174, 0.3652, 0.4017], ["Ge", 0.8996, 0.1126, 0.402], ["Si", 0.6073, 0.8949, 0.4017], ["Ge", 0.8923, 0.6106, 0.4028], ["Si", 0.0028, 0.2498, 0.3546], ["Ge", 0.25, 0.0041, 0.352], ["Si", 0.9988, 0.743, 0.3522], ["Ge", 0.2432, 0.4975, 0.3507], ["Si", 0.5042, 0.2492, 0.3519], ["Ge", 0.751, 0.0044, 0.3559], ["Si", 0.5069, 0.7538, 0.354], ["Ge", 0.7459, 0.4958, 0.3573], ["Si", 0.1223, 0.125, 0.3086], ["Ge", 0.3778, 0.375, 0.3086], ["Si", 0.1223, 0.625, 0.3086], ["Ge", 0.3778, 0.875, 0.3086], ["Si", 0.6223, 0.125, 0.3086], ["Ge", 0.8778, 0.375, 0.3086], ["Si", 0.6223, 0.625, 0.3086], ["Ge", 0.8778, 0.875, 0.3086], ["Si", 0.0027, 0.0, 0.2645], ["Ge", 0.2472, 0.25, 0.2645], ["Si", 0.0027, 0.5, 0.2645], ["Ge", 0.2472, 0.75, 0.2645], ["Si", 0.5027, 0.0, 0.2645], ["Ge", 0.7472, 0.25, 0.2645], ["Si", 0.5027, 0.5, 0.2645], ["Ge", 0.7472, 0.75, 0.2645], ["Si", 0.1223, 0.375, 0.2205], ["Ge", 0.3778, 0.125, 0.2205], ["Si", 0.1223, 0.875, 0.2205], ["Ge", 0.3778, 0.625, 0.2205], ["Si", 0.6223, 0.375, 0.2205], ["Ge", 0.8778, 0.125, 0.2205], ["Si", 0.6223, 0.875, 0.2205], ["Ge", 0.8778, 0.625, 0.2205], ["Si", 0.0027, 0.25, 0.1764], ["Ge", 0.2472, 0.0, 0.1764], ["Si", 0.0027, 0.75, 0.1764], ["Ge", 0.2472, 0.5, 0.1764], ["Si", 0.5027, 0.25, 0.1764], ["Ge", 0.7472, 0.0, 0.1764], ["Si", 0.5027, 0.75, 0.1764], ["Ge", 0.7472, 0.5, 0.1764], ["Si", 0.1223, 0.125, 0.1323], ["Ge", 0.3778, 0.375, 0.1323], ["Si", 0.1223, 0.625, 0.1323], ["Ge", 0.3778, 0.875, 0.1323], ["Si", 0.6223, 0.125, 0.1323], ["Ge", 0.8778, 0.375, 0.1323], ["Si", 0.6223, 0.625, 0.1323], ["Ge", 0.8778, 0.875, 0.1323], ["Si", 0.0031, 0.0001, 0.0897], ["Ge", 0.2471, 0.2519, 0.0879], ["Si", 0.001, 0.5032, 0.0857], ["Ge", 0.2481, 0.7469, 0.0856], ["Si", 0.5024, 0.0028, 0.086], ["Ge", 0.7443, 0.2548, 0.0844], ["Si", 0.5057, 0.5031, 0.086], ["Ge", 0.7413, 0.755, 0.0869], ["Si", 0.1216, 0.373, 0.042], ["Ge", 0.391, 0.1431, 0.0429], ["Si", 0.1197, 0.8815, 0.0437], ["Ge", 0.3971, 0.6398, 0.0406], ["Si", 0.6243, 0.3867, 0.0363], ["Ge", 0.8877, 0.1279, 0.0453], ["Si", 0.6135, 0.8746, 0.0392], ["Ge", 0.8779, 0.6388, 0.0424], ["Si", 0.0246, 0.224, 0.9978], ["Ge", 0.2416, 0.0276, 0.0049], ["Si", 0.9796, 0.7827, 0.9973], ["Ge", 0.2806, 0.4812, 0.0039], ["Si", 0.489, 0.2792, 0.9902], ["Ge", 0.7692, 0.991, 0.0011], ["Si", 0.522, 0.7549, 0.9803], ["Ge", 0.7384, 0.5427, 0.9912], ["O", 0.3969, 0.546, 0.8798], ["Sc", 0.0755, 0.582, 0.8168], ["O", 0.5064, 0.3097, 0.8137], ["Sc", 0.3718, 0.2438, 0.5174], ["O", 0.806, 0.2695, 0.4924], ["O", 0.999, 0.4282, 0.6768], ["Sc", 0.6915, 0.1607, 0.7172], ["Sc", 0.6303, 0.3367, 0.6248], ["O", 0.148, 0.9305, 0.8027], ["O", 0.9792, 0.3468, 0.7942], ["O", 0.6933, 0.7023, 0.8838], ["O", 0.1001, 0.7269, 0.614], ["O", 0.2764, 0.3518, 0.5566], ["O", 0.0324, 0.4684, 0.4978], ["O", 0.3086, 0.3077, 0.8651], ["O", 0.5582, 0.2227, 0.9502], ["Sc", 0.4092, 0.5303, 0.6155], ["O", 0.3983, 0.7348, 0.9473], ["Sc", 0.8155, 0.3974, 0.8223], ["Sc", 0.9857, 0.0597, 0.6829], ["O", 0.5481, 0.2989, 0.5186], ["Sc", 0.5784, 0.9346, 0.829], ["Sc", 0.6862, 0.1823, 0.5402], ["O", 0.8782, 0.9611, 0.6442], ["Sc", 0.7542, 0.8639, 0.9132], ["O", 0.3125, 0.0458, 0.7163], ["O", 0.674, 0.7928, 0.7982], ["O", 0.9626, 0.7401, 0.7963], ["O", 0.4429, 0.8347, 0.7169], ["O", 0.2066, 0.6898, 0.7019], ["O", 0.6172, 0.0059, 0.6885], ["O", 0.2476, 0.8485, 0.8851], ["O", 0.878, 0.9752, 0.7959], ["O", 0.1308, 0.131, 0.9832], ["O", 0.0373, 0.1841, 0.6379], ["Sc", 0.3709, 0.2845, 0.6882], ["O", 0.5726, 0.9165, 0.6105], ["Sc", 0.5958, 0.4714, 0.5237], ["Sc", 0.2792, 0.7676, 0.599], ["Sc", 0.3944, 0.4469, 0.8277], ["O", 0.0756, 0.3578, 0.8845], ["Sc", 0.4767, 0.0039, 0.7373], ["O", 0.3245, 0.8189, 0.4724], ["Sc", 0.2684, 0.5619, 0.7494], ["O", 0.5903, 0.6885, 0.5496], ["Sc", 0.1006, 0.5863, 0.6612], ["O", 0.4703, 0.3947, 0.6543], ["O", 0.2168, 0.4592, 0.8089], ["Sc", 0.8915, 0.3845, 0.5322], ["Sc", 0.1839, 0.0596, 0.7596], ["O", 0.3765, 0.3682, 0.9765], ["O", 0.7804, 0.473, 0.6337], ["O", 0.6633, 0.096, 0.4725], ["O", 0.1286, 0.6086, 0.8826], ["O", 0.2557, 0.1859, 0.7957], ["Sc", 0.9071, 0.1557, 0.7822], ["O", 0.0957, 0.9209, 0.7118], ["O", 0.6938, 0.7567, 0.7177], ["Sc", 0.2295, 0.4476, 0.9003], ["Sc", 0.7729, 0.5989, 0.6837], ["O", 0.5826, 0.8792, 0.501], ["Sc", 0.2742, 0.8703, 0.6922], ["O", 0.4898, 0.0668, 0.8776], ["O", 0.5698, 0.1683, 0.5994], ["O", 0.4667, 0.8074, 0.8581], ["Sc", 0.9925, 0.9056, 0.8332], ["O", 0.7514, 0.2792, 0.7695], ["O", 0.9469, 0.2572, 0.9568], ["Sc", 0.1742, 0.4921, 0.5602], ["Sc", 0.7548, 0.9096, 0.751], ["O", 0.2446, 0.3964, 0.717], ["Sc", 0.4083, 0.9211, 0.9127], ["Sc", 0.0592, 0.7472, 0.7404], ["Sc", 0.9128, 0.3274, 0.6303], ["O", 0.0272, 0.3811, 0.58], ["O", 0.7877, 0.2895, 0.5776], ["O", 0.8833, 0.8748, 0.4573], ["Sc", 0.27, 0.9859, 0.5059], ["O", 0.2331, 0.1821, 0.48], ["O", 0.5684, 0.4746, 0.5855], ["Sc", 0.6539, 0.1392, 0.904], ["O", 0.3027, 0.9221, 0.6346], ["Sc", 0.4071, 0.043, 0.6033], ["Sc", 0.0661, 0.3736, 0.7316], ["Sc", 0.215, 0.7147, 0.927], ["Sc", 0.5925, 0.3794, 0.7611], ["Sc", 0.1385, 0.2858, 0.8287], ["O", 0.3494, 0.8732, 0.5525], ["O", 0.9085, 0.5451, 0.8491], ["O", 0.8655, 0.864, 0.9777], ["O", 0.3211, 0.6233, 0.5564], ["Sc", 0.296, 0.8384, 0.8238], ["O", 0.7497, 0.2218, 0.6601], ["O", 0.0118, 0.1412, 0.842], ["O", 0.8333, 0.5427, 0.946], ["O", 0.3678, 0.3665, 0.4568], ["O", 0.2174, 0.7003, 0.7907], ["O", 0.8229, 0.7571, 0.5787], ["Sc", 0.9476, 0.2367, 0.8947], ["O", 0.494, 0.5604, 0.4798], ["O", 0.8445, 0.0671, 0.725], ["Sc", 0.4012, 0.1732, 0.8331], ["O", 0.9071, 0.7929, 0.8797], ["O", 0.5214, 0.2402, 0.7245], ["Sc", 0.6755, 0.8563, 0.5582], ["O", 0.5761, 0.8485, 0.941], ["O", 0.6991, 0.5345, 0.804], ["O", 0.6325, 0.0253, 0.7727], ["O", 0.6766, 0.6873, 0.6415], ["O", 0.0481, 0.7281, 0.9554], ["O", 0.448, 0.5357, 0.7713], ["O", 0.7449, 0.04, 0.9476], ["O", 0.0951, 0.97, 0.486], ["O", 0.2205, 0.5378, 0.955], ["Sc", 0.794, 0.6866, 0.8317], ["O", 0.7828, 0.2694, 0.8705], ["Sc", 0.5215, 0.6723, 0.8973], ["Sc", 0.4363, 0.7332, 0.5192], ["O", 0.657, 0.5133, 0.722], ["O", 0.3122, 0.9717, 0.9597], ["Sc", 0.559, 0.8063, 0.6641], ["O", 0.318, 0.1876, 0.6377], ["O", 0.7092, 0.9824, 0.8702], ["O", 0.2222, 0.5064, 0.6223], ["O", 0.7691, 0.5102, 0.5312], ["O", 0.4073, 0.9816, 0.8], ["O", 0.0506, 0.1748, 0.7383], ["Sc", 0.6029, 0.6498, 0.7605], ["Sc", 0.9484, 0.6224, 0.908], ["O", 0.0707, 0.5546, 0.7498], ["O", 0.2887, 0.1107, 0.5588], ["O", 0.1515, 0.6298, 0.4567], ["Sc", 0.9327, 0.7994, 0.6259], ["O", 0.6064, 0.6332, 0.9699], ["O", 0.7416, 0.0247, 0.5634], ["Sc", 0.7024, 0.0508, 0.6271], ["Sc", 0.7214, 0.602, 0.5876], ["Sc", 0.1864, 0.2284, 0.599], ["O", 0.4142, 0.6976, 0.6374], ["O", 0.4369, 0.0613, 0.4889], ["O", 0.9444, 0.6924, 0.6816]]}, "structure_after_r2scan": {"lattice_angstrom": [[11.106, 0.0, 0.0], [0.0, 11.106, 0.0], [0.0, 0.0, 31.486]], "sites_fractional": [["Si", 0.0025, 0.9531, 0.4468], ["Ge", 0.2761, 0.2375, 0.4302], ["Si", 0.047, 0.5134, 0.4463], ["Ge", 0.2406, 0.7326, 0.4344], ["Si", 0.5595, 0.9826, 0.4738], ["Ge", 0.7331, 0.2192, 0.4461], ["Si", 0.4622, 0.4673, 0.442], ["Ge", 0.7718, 0.7775, 0.4323], ["Si", 0.1281, 0.3692, 0.3972], ["Ge", 0.4071, 0.0958, 0.3919], ["Si", 0.1204, 0.8668, 0.3932], ["Ge", 0.3813, 0.6142, 0.3947], ["Si", 0.6134, 0.3609, 0.4012], ["Ge", 0.8952, 0.1173, 0.4059], ["Si", 0.5946, 0.9029, 0.4038], ["Ge", 0.8907, 0.6142, 0.4], ["Si", 0.0005, 0.2476, 0.3547], ["Ge", 0.2463, 0.9996, 0.3518], ["Si", 0.9997, 0.7434, 0.3513], ["Ge", 0.2451, 0.4965, 0.3514], ["Si", 0.5009, 0.247, 0.351], ["Ge", 0.7493, 0.0041, 0.3579], ["Si", 0.5039, 0.7538, 0.3553], ["Ge", 0.7453, 0.4943, 0.3567], ["Si", 0.1223, 0.125, 0.3086], ["Ge", 0.3778, 0.375, 0.3086], ["Si", 0.1223, 0.625, 0.3086], ["Ge", 0.3778, 0.875, 0.3086], ["Si", 0.6223, 0.125, 0.3086], ["Ge", 0.8778, 0.375, 0.3086], ["Si", 0.6223, 0.625, 0.3086], ["Ge", 0.8778, 0.875, 0.3086], ["Si", 0.0027, 0.0, 0.2645], ["Ge", 0.2472, 0.25, 0.2645], ["Si", 0.0027, 0.5, 0.2645], ["Ge", 0.2472, 0.75, 0.2645], ["Si", 0.5027, 0.0, 0.2645], ["Ge", 0.7472, 0.25, 0.2645], ["Si", 0.5027, 0.5, 0.2645], ["Ge", 0.7472, 0.75, 0.2645], ["Si", 0.1223, 0.375, 0.2205], ["Ge", 0.3778, 0.125, 0.2205], ["Si", 0.1223, 0.875, 0.2205], ["Ge", 0.3778, 0.625, 0.2205], ["Si", 0.6223, 0.375, 0.2205], ["Ge", 0.8778, 0.125, 0.2205], ["Si", 0.6223, 0.875, 0.2205], ["Ge", 0.8778, 0.625, 0.2205], ["Si", 0.0027, 0.25, 0.1764], ["Ge", 0.2472, 0.0, 0.1764], ["Si", 0.0027, 0.75, 0.1764], ["Ge", 0.2472, 0.5, 0.1764], ["Si", 0.5027, 0.25, 0.1764], ["Ge", 0.7472, 0.0, 0.1764], ["Si", 0.5027, 0.75, 0.1764], ["Ge", 0.7472, 0.5, 0.1764], ["Si", 0.1223, 0.125, 0.1323], ["Ge", 0.3778, 0.375, 0.1323], ["Si", 0.1223, 0.625, 0.1323], ["Ge", 0.3778, 0.875, 0.1323], ["Si", 0.6223, 0.125, 0.1323], ["Ge", 0.8778, 0.375, 0.1323], ["Si", 0.6223, 0.625, 0.1323], ["Ge", 0.8778, 0.875, 0.1323], ["Si", 0.0021, 0.9996, 0.0905], ["Ge", 0.248, 0.2504, 0.0886], ["Si", 0.0009, 0.5016, 0.0866], ["Ge", 0.248, 0.7467, 0.0864], ["Si", 0.502, 0.0022, 0.0868], ["Ge", 0.7445, 0.2541, 0.0856], ["Si", 0.506, 0.503, 0.0867], ["Ge", 0.7419, 0.7549, 0.0877], ["Si", 0.1211, 0.3712, 0.0433], ["Ge", 0.389, 0.1391, 0.0434], ["Si", 0.1182, 0.8795, 0.0449], ["Ge", 0.3946, 0.6373, 0.0411], ["Si", 0.6242, 0.3836, 0.0376], ["Ge", 0.8861, 0.127, 0.0464], ["Si", 0.6138, 0.8743, 0.0401], ["Ge", 0.8773, 0.6357, 0.0438], ["Si", 0.0241, 0.2223, 0.0003], ["Ge", 0.2375, 0.0249, 0.0067], ["Si", 0.9775, 0.7801, 0.0], ["Ge", 0.2805, 0.4765, 0.0067], ["Si", 0.4878, 0.2761, 0.9929], ["Ge", 0.7692, 0.9891, 0.003], ["Si", 0.5192, 0.7494, 0.9841], ["Ge", 0.7362, 0.5396, 0.994], ["O", 0.3913, 0.5384, 0.8835], ["Sc", 0.0738, 0.5831, 0.8209], ["O", 0.4987, 0.3024, 0.8181], ["Sc", 0.3582, 0.24, 0.5198], ["O", 0.7634, 0.2975, 0.4954], ["O", 0.9974, 0.4209, 0.6805], ["Sc", 0.6828, 0.1618, 0.7209], ["Sc", 0.6258, 0.3298, 0.6256], ["O", 0.144, 0.9208, 0.8063], ["O", 0.9713, 0.3333, 0.7982], ["O", 0.6903, 0.7011, 0.8864], ["O", 0.0933, 0.7119, 0.6181], ["O", 0.2572, 0.3409, 0.5596], ["O", 0.004, 0.4522, 0.4898], ["O", 0.3017, 0.2992, 0.8686], ["O", 0.5548, 0.219, 0.9524], ["Sc", 0.4373, 0.5547, 0.6204], ["O", 0.3974, 0.728, 0.9493], ["Sc", 0.8114, 0.3932, 0.8266], ["Sc", 0.9822, 0.0598, 0.6866], ["O", 0.5338, 0.2737, 0.5246], ["Sc", 0.5766, 0.9283, 0.8322], ["Sc", 0.6795, 0.1707, 0.5446], ["O", 0.8735, 0.9578, 0.6502], ["Sc", 0.7513, 0.8599, 0.9162], ["O", 0.3035, 0.0265, 0.72], ["O", 0.6713, 0.7876, 0.7985], ["O", 0.961, 0.7332, 0.7997], ["O", 0.4376, 0.8258, 0.7216], ["O", 0.1955, 0.6827, 0.7077], ["O", 0.6152, 0.0005, 0.6948], ["O", 0.2462, 0.841, 0.8889], ["O", 0.8732, 0.9653, 0.7951], ["O", 0.1294, 0.1299, 0.9843], ["O", 0.0323, 0.1835, 0.6392], ["Sc", 0.3701, 0.2977, 0.6883], ["O", 0.5635, 0.9131, 0.6173], ["Sc", 0.612, 0.4341, 0.5211], ["Sc", 0.2653, 0.7731, 0.6008], ["Sc", 0.3859, 0.4394, 0.8317], ["O", 0.0704, 0.3453, 0.8881], ["Sc", 0.4675, 0.995, 0.7417], ["O", 0.3126, 0.8066, 0.4778], ["Sc", 0.2619, 0.5581, 0.7543], ["O", 0.5691, 0.6946, 0.5628], ["Sc", 0.1028, 0.572, 0.6651], ["O", 0.4751, 0.4034, 0.6558], ["O", 0.2082, 0.4478, 0.8124], ["Sc", 0.8879, 0.3929, 0.534], ["Sc", 0.1755, 0.0481, 0.7626], ["O", 0.3756, 0.3652, 0.9789], ["O", 0.7725, 0.468, 0.6368], ["O", 0.665, 0.09, 0.4776], ["O", 0.1241, 0.5995, 0.8867], ["O", 0.2474, 0.1727, 0.8001], ["Sc", 0.8982, 0.1497, 0.7851], ["O", 0.0839, 0.9115, 0.7131], ["O", 0.6852, 0.7499, 0.716], ["Sc", 0.2228, 0.4393, 0.9041], ["Sc", 0.7506, 0.5912, 0.6854], ["O", 0.5841, 0.8709, 0.5065], ["Sc", 0.2686, 0.8572, 0.693], ["O", 0.4879, 0.059, 0.8805], ["O", 0.5686, 0.1601, 0.6037], ["O", 0.4657, 0.7999, 0.8614], ["Sc", 0.986, 0.9071, 0.8359], ["O", 0.742, 0.2734, 0.7741], ["O", 0.943, 0.2554, 0.96], ["Sc", 0.1804, 0.4938, 0.5709], ["Sc", 0.7442, 0.9103, 0.7506], ["O", 0.2396, 0.3958, 0.7204], ["Sc", 0.4077, 0.9133, 0.9162], ["Sc", 0.039, 0.7376, 0.7404], ["Sc", 0.909, 0.3292, 0.6319], ["O", 0.0134, 0.4056, 0.5841], ["O", 0.7829, 0.287, 0.5788], ["O", 0.8812, 0.8731, 0.4577], ["Sc", 0.2679, 0.9801, 0.506], ["O", 0.234, 0.1706, 0.4793], ["O", 0.5667, 0.4608, 0.5823], ["Sc", 0.6502, 0.1348, 0.9063], ["O", 0.2773, 0.9305, 0.6359], ["Sc", 0.4007, 0.0339, 0.6059], ["Sc", 0.0623, 0.3674, 0.736], ["Sc", 0.2131, 0.7078, 0.9304], ["Sc", 0.584, 0.3731, 0.7663], ["Sc", 0.1316, 0.2762, 0.8323], ["O", 0.3502, 0.874, 0.5559], ["O", 0.9052, 0.5408, 0.8521], ["O", 0.8636, 0.8607, 0.98], ["O", 0.3192, 0.6248, 0.5629], ["Sc", 0.2937, 0.8312, 0.828], ["O", 0.7426, 0.2181, 0.6629], ["O", 0.0023, 0.1244, 0.8458], ["O", 0.8292, 0.5376, 0.9484], ["O", 0.3675, 0.3608, 0.4584], ["O", 0.2226, 0.6866, 0.7987], ["O", 0.7969, 0.7499, 0.5976], ["Sc", 0.9417, 0.2255, 0.8987], ["O", 0.5037, 0.5416, 0.4848], ["O", 0.8373, 0.0703, 0.7277], ["Sc", 0.3942, 0.1653, 0.8373], ["O", 0.904, 0.7895, 0.8823], ["O", 0.5132, 0.2439, 0.7266], ["Sc", 0.6647, 0.8526, 0.5658], ["O", 0.5738, 0.8444, 0.9445], ["O", 0.6929, 0.5313, 0.8092], ["O", 0.6261, 0.0227, 0.7767], ["O", 0.6048, 0.6344, 0.6474], ["O", 0.0448, 0.7236, 0.9581], ["O", 0.445, 0.528, 0.7753], ["O", 0.7462, 0.0381, 0.9493], ["O", 0.0905, 0.9666, 0.4869], ["O", 0.2174, 0.5325, 0.9581], ["Sc", 0.7917, 0.6836, 0.8344], ["O", 0.7795, 0.2644, 0.8739], ["Sc", 0.5189, 0.6644, 0.9005], ["Sc", 0.4323, 0.729, 0.5239], ["O", 0.6588, 0.5057, 0.7282], ["O", 0.3092, 0.9653, 0.9622], ["Sc", 0.5464, 0.7961, 0.6689], ["O", 0.3203, 0.1858, 0.6411], ["O", 0.7083, 0.9779, 0.8725], ["O", 0.2342, 0.498, 0.63], ["O", 0.7682, 0.52, 0.5361], ["O", 0.4045, 0.9734, 0.8039], ["O", 0.0459, 0.1682, 0.7414], ["Sc", 0.5987, 0.6421, 0.7647], ["Sc", 0.9448, 0.6189, 0.9111], ["O", 0.0646, 0.5474, 0.7548], ["O", 0.2852, 0.1047, 0.5609], ["O", 0.1424, 0.6199, 0.4587], ["Sc", 0.9322, 0.7946, 0.6346], ["O", 0.6055, 0.6291, 0.9724], ["O", 0.7387, 0.0166, 0.5699], ["Sc", 0.6988, 0.0458, 0.6332], ["Sc", 0.7038, 0.5913, 0.5908], ["Sc", 0.1875, 0.2163, 0.6025], ["O", 0.3824, 0.7188, 0.6454], ["O", 0.4346, 0.0457, 0.4886], ["O", 0.9331, 0.6846, 0.6872]]}, "definitions": "The barrier for holes is the channel's valence edge less the insulator's, and that for electrons is the insulator's conduction edge less the channel's. By our own rule, the glass's valence edge passes over one filled level for every 20 anions, which in oxides usually puts it 0.2 to 0.7 eV under the highest, and with nitrogen can put it further. Its conduction edge passes over up to as many empty levels that are spread over fewer than ten atoms.", "run_times": ["r²SCAN and HSE06 on the channel's crystal in our DFT code (8 atoms): 40 s on 16 vCPUs (AMD EPYC).", "melt, quench and vibrations of the glass with PET-MAD, 6 runs (105 atoms): 959 to 2,937 s each on 4 vCPUs (AMD EPYC, Intel Xeon).", "r²SCAN relaxation of the glass in our DFT code, 6 runs (105 atoms): 75 to 466 s each on 16 vCPUs (AMD EPYC, Intel Xeon).", "levels of the glass in our DFT code, once with HSE06 and twice with dielectric-dependent PBE0, 6 runs (105 atoms): 253 to 497 s each on 16 vCPUs (AMD EPYC).", "melt and quench of the insulator on the channel with PET-MAD, 10 runs (229 atoms): 610 to 1,362 s each on 16 vCPUs (AMD EPYC, Intel Xeon).", "r²SCAN relaxation of the stack in our DFT code, 10 runs (229 atoms): 195 to 388 s each on 16 vCPUs (AMD EPYC, Intel Xeon)."]}